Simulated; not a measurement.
{"formula": "Cs3LiTh2Se6", "space_group": "C2/m", "property": "Bader charges", "method": {"name": "r²SCAN+rVV10, with Bader's analysis of the density", "program": "our DFT code", "known_error": "In our tests on over 100 crystals, our DFT code's and VASP's mean charges of an element differed by 0.01 e in the median, and by about 0.3 e at most, in perchlorates, where our DFT code's match a calculation with all the electrons."}, "notes": ["A Bader charge is not an oxidation state: in a salt it's usually smaller, and in an alloy it also counts how the atoms share the space.", "Our own script averages the atoms' charges, and gives any maximum of the density on a bond between two like atoms of a non-metal or metalloid to those atoms.", "The values leave out spin–orbit coupling.", "The remaining notes are on the crystal's structure and ground state.", "The gap in r²SCAN+rVV10 is typically 20 to 30% too narrow, by our tests."], "structure": {"cell": {"a": 7.492, "b": 13.009, "c": 8.662, "beta": 106.5}, "sites": [["Cs", "2a", 0, 0, 0], ["Cs", "4g", 0, 0.3419, 0], ["Li", "2d", 0, 0.5, 0.5], ["Th", "4h", 0, 0.1671, 0.5], ["Se", "4i", 0.2198, 0, 0.6854], ["Se", "8j", 0.2368, 0.3265, 0.6922]], "relaxed_in": "r²SCAN+rVV10", "starting_structure": "a calculated one from the Alexandria database"}, "values": {"mean_charges_e": {"Cs": 0.77, "Li": 0.92, "Th": 2.26, "Se": -1.29}, "mean_basin_volumes_Å3": {"Cs": 38.0, "Li": 4.7, "Th": 22.2, "Se": 40.3}}, "ground_state": {"method": "r²SCAN+rVV10", "program": "our DFT code", "energy_above_hull_meV_per_atom": 23, "magnetic_order": "none"}, "run_times": {"this_property": ["Our DFT code, r²SCAN+rVV10 single point with Bader charges (12 atoms, 100 k-points): 17 s on 16 vCPUs (Intel Xeon)."]}}